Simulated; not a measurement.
{"formula": "MgCr2S4", "space_group": "Fd-3m", "property": "surface energy and band edges", "of": {"face": "(1 0 0)", "terminations": ["half a plane of Mg, with 2 S at 1.14 Å beneath it as cut", "half a plane of Mg, with 2 S at 1.14 Å beneath it as cut"]}, "method": {"name": "r²SCAN on a slab, with HSE06 for the band edges that are marked so", "program": "dft", "known_error": "Magnets with a gap are untested, and on ten faces of other crystals ionisation energies were on average 0.8 eV too low in r²SCAN and 0.4 eV off in HSE06, and up to 1.7 and 1.1 too low."}, "notes": ["The slab was started in the crystal's magnetic order, and no other was tried at the face.", "The band edges are the crystal's own, and leave out the face's states in the gap, which either side may hold.", "The moments are sizes, for each element's outermost atoms, however deep those lie. Each is within a sphere whose radius is about 0.4 of its atom's shortest bond, so a change in that bond at the face changes the value by that alone.", "The cut leaves half of one plane on each side, and a face that ends in a whole plane can have very different values.", "The cut breaks 7.7 Cr–S (2.42 Å) and 3.9 Mg–S (2.43 Å) bonds per nm², for the two new faces together.", "The slab's two sides end in the same planes, but their atoms may lie differently, so its energy and stress are their means, and any pair of numbers has one for each.", "The slab's atoms weren't shaken in DFT, so any distortion that orders the orbitals at the face may have been missed. In our tests with a U on six faces whose ions have a choice of orbitals, shaking lowered two surface energies, by 12 and 23%.", "The slab is bare and stoichiometric. A learned potential (PET-OMat) chose its cut and starting positions, from which r²SCAN relaxed it, with its middle held. A reconstruction may have been missed.", "The remaining notes are on the crystal's structure and ground state.", "r²SCAN can choose the wrong magnetic order, or give one to a crystal that really has none."], "caution": "Some of these results are doubtful; see the notes after them.", "structure": {"origin_choice": 2, "cell": {"a": 10.179}, "sites": [["Mg", "8a", 0.125, 0.125, 0.125], ["Cr", "16d", 0.5, 0.5, 0.5], ["S", "32e", 0.2626, 0.2626, 0.2626]], "relaxed_in": "r²SCAN", "starting_structure": "a calculated one from the Materials Project", "slab": {"atoms": 84, "thickness_A": 15.3, "surface_cell": {"a": 7.2, "b": 14.4, "gamma": 90.0}}}, "values": {"mean_surface_energy_J_per_m2": 0.78, "ionisation_energy_eV": [6.06, 6.1], "electron_affinity_eV": [4.37, 4.41], "ionisation_energy_hse06_eV": [6.46, 6.5], "electron_affinity_hse06_eV": [4.06, 4.09], "filled_surface_states_above_valence_top_eV": 0.51, "empty_surface_states_below_conduction_bottom_eV": 0.18, "mean_tensile_surface_stress_averaged_over_directions_N_per_m": 0.9, "outer_atoms_move_out_from_slab_middle_A": [{"Mg": -1.11}, {"Mg": -1.18}], "moment_within_spheres_of_topmost_atoms_μB": [{"Cr": 2.78}, {"Cr": 2.77}], "their_moment_within_spheres_in_the_crystal_μB": [{"Cr": 2.8}, {"Cr": 2.8}]}, "ground_state": {"method": "r²SCAN", "program": "dft", "energy_above_hull_meV_per_atom": 0, "magnetic_order": "ferromagnetic"}, "notes_on_the_results": {"notes": ["Relaxing forms new Mg–S bonds of 2.66 Å in place of severed ones.", "It moves Mg atoms by up to 1.8 Å, so the values are of a face that has rearranged, and may no longer end as it was cut.", "The surface stress isn't converged with thickness: a thinner slab gives 1.3 N/m.", "The remaining notes are on the crystal's structure and ground state.", "Without a U, the gap in r²SCAN of a compound with moments on an open d shell can be several times too narrow."]}, "run_times": {"this_property": ["The learned potential PET-OMat, first guess at the structure, which DFT may not use (14 atoms): 11 s on 4 vCPUs (AMD EPYC).", "The learned potential PET-OMat, screening and relaxations of candidate slabs, 4 runs: from 2.0 min (at most 96 atoms, 1 face) to 6.3 min (at most 96 atoms, 7 faces) on 16 vCPUs (AMD EPYC), summing to 16 min.", "r²SCAN single point, 21 runs (spin-polarised): from 16 s (28 atoms, 56 k-points) to 14 min (84 atoms, 32 k-points, cell with vacuum) on 16 vCPUs, summing to 67 min.", "r²SCAN single point, 7 runs (spin-polarised): from 7 s (14 atoms, 45 k-points) to 4.1 min (14 atoms, 832 k-points) on 4 vCPUs, summing to 9.0 min.", "r²SCAN single point (56 atoms, 40 k-points, spin-polarised, cell with vacuum): 7 s on one H100 GPU.", "r²SCAN single point (140 atoms, 24 k-points, spin-polarised, cell with vacuum): 17 min on 32 vCPUs (Intel Xeon).", "r²SCAN relaxation in a fixed cell, 7 runs (spin-polarised, cell with vacuum): from 61 s (42 atoms, 6 k-points, 6 steps) to 6.5 min (84 atoms, 18 k-points, 8 steps) on 16 vCPUs (Intel Xeon), summing to 23 min.", "r²SCAN relaxation in a fixed cell (56 atoms, 6 k-points, spin-polarised, cell with vacuum, 6 steps): 6 s on one H100 GPU.", "r²SCAN single point with band energies (84 atoms, 8 k-points, bands at 17 k-points, spin-polarised, cell with vacuum): 9.3 min on 16 vCPUs (Intel Xeon).", "r²SCAN single point with band energies (14 atoms, 3×3×3 k-mesh, bands at 1 k-point, spin-polarised): 4 s on 4 vCPUs (AMD EPYC).", "HSE06 single point with band energies (14 atoms, 3×3×3 k-mesh, bands at 2 k-points, spin-polarised): 29 s on 16 vCPUs (Intel Xeon).", "HSE06 single point, 3 runs (6 k-points, spin-polarised, cell with vacuum): from 8.5 min (42 atoms) to 15 min (56 atoms) on 16 vCPUs (Intel Xeon), summing to 37 min.", "Together these used 51 vCPU-hours and 13 s of an H100.", "These runs were for 6 cuts of its faces together."]}}